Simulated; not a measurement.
{"formula": "Mn3Ni2Si", "space_group": "Fd-3m", "property": "plasma frequency and Fermi velocity", "method": {"name": "r²SCAN", "program": "The DFT code and BoltzTraP2 26.3.1", "known_error": "In our tests on 28 metals, its plasma frequencies missed the measured ones by 13% in the median and were mostly too high, most of all in the magnets Fe and FeSn, at 1.7 and 2.6 times the measured."}, "notes": ["BoltzTraP2 interpolated the bands from 1063 irreducible k-points. The sums over the Fermi surface are at 300 K, without spin–orbit coupling. The plasma frequency is Drude's, unscreened. All electrons are taken to have one mean free path λ, which isn't calculated. Correlations that make electrons heavier are left out.", "These are the figures of the magnetic order that is given, and can change much with that order.", "The remaining notes are on the crystal's structure and ground state.", "r²SCAN can give a metal moments that are too large, or that the real one lacks, and can choose the wrong order.", "r²SCAN's large moments on Mn made several metals' volumes over 5% too large in our tests."], "caution": "The crystal's structure or ground state is in some doubt; see the notes after the results.", "structure": {"origin_choice": 2, "cell": {"a": 10.677}, "sites": [["Mn", "48f", 0.4353, 0.125, 0.125], ["Ni", "32e", 0.209, 0.209, 0.209], ["Si", "16c", 0, 0, 0]], "relaxed_in": "r²SCAN", "starting_structure": "a calculated one from the Materials Project"}, "values": {"plasma_frequency_eV": 1.78, "rms_fermi_velocity_1e5_m_per_s": 1.69, "resistivity_times_mean_free_path_1e-16_ohm_m2": 29.4, "spin_polarisation_of_current_percent": 7}, "ground_state": {"method": "r²SCAN", "program": "dft", "energy_above_hull_meV_per_atom": 0, "magnetic_order": "ferrimagnetic", "kind_of_order_is_decided_in_this_method": false}, "notes_on_the_results": {"notes": ["The mean plasma frequency is 1.30 eV for the majority spin and 1.22 eV for the minority spin, which add in squares. In these sums the two spins have 0.32 and 0.22 states per eV and atom, with root-mean-square velocities of 1.61 and 1.79 × 10⁵ m/s. With one relaxation time, the current's spin polarisation is 7%, in favour of the majority spin.", "The remaining notes are on the crystal's structure and ground state.", "The magnetic order is undecided, since the lowest states are too close to rank with confidence.", "In its magnetic order, a distortion strains the crystal by up to 0.6% and shifts atoms by up to 0.06 Å, which is averaged out in the structure that is given."]}, "run_times": {"this_property": ["r²SCAN single point with band energies, 18 runs (24 atoms, 8×8×8 k-mesh, spin-polarised): from 53 s (bands at 30 k-points) to 2.2 min (bands at 212 k-points) on 16 vCPUs (AMD EPYC), summing to 28 min.", "BoltzTraP2, band interpolation and Boltzmann transport, 5 runs (24 atoms, 19 bands): from 9 s (30 irreducible k-points) to 27 s (1,063 irreducible k-points) on 4 vCPUs (AMD EPYC), summing to 70 s.", "Together these used 7.5 vCPU-hours."]}}